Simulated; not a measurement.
{"formula": "Rb7Au5O2", "space_group": "Immm", "property": "dielectric response", "method": {"name": "r²SCAN perturbation theory, at 0 K", "program": "dft", "known_error": "In our tests against measurements, in r²SCAN, electronic permittivities under 5, in transition metals' compounds, were typically 10% off (4 crystals), and static ones under 20 were 4% off (85, mostly measured at room temperature)."}, "notes": ["In our tests on crystals that have gaps under 1.5 eV and no Pb or Bi, the electronic permittivity was up to 40% off.", "The indices and the reflectance, at normal incidence, hold well below the gap and above the vibrations, and the polarisability is by Clausius and Mossotti's relation. A single permittivity is a mean over directions, and the single index and the reflectance follow from the mean electronic permittivity. The principal indices are listed lowest first, and the birefringence is their spread.", "Tensors have x along a and y in the plane of a and b, and a Born tensor is that of the atom at its site's listed position, with a row for each direction of the field. An element's sites are numbered in the structure's order.", "The listed frequencies are harmonic, at Γ and transverse, with each degenerate set given once. Stability away from Γ wasn't calculated.", "The values leave out spin–orbit coupling.", "The remaining notes are on the crystal's structure and ground state.", "In an intermetallic compound, boride, carbide or silicide of a transition metal, the gap in r²SCAN can be too wide as well as too narrow.", "With spin–orbit coupling a gap in r²SCAN is usually too narrow, so it needn't be nearer the real one than the gap without."], "caution": "Some of these results are doubtful; see the notes after them.", "structure": {"cell": {"a": 5.681, "b": 9.345, "c": 16.535}, "sites": [["Rb", "2a", 0, 0, 0], ["Rb", "4h", 0, 0.2108, 0.5], ["Rb", "8l", 0, 0.278, 0.1669], ["Au", "2d", 0.5, 0, 0.5], ["Au", "4i", 0, 0, 0.3079], ["Au", "4j", 0.5, 0, 0.1523], ["O", "4g", 0, 0.2849, 0]], "relaxed_in": "r²SCAN", "starting_structure": "a measured one from the Crystallography Open Database"}, "values": {"static_permittivity": 9.21, "electronic_permittivity": 4.28, "ionic_permittivity": 4.93, "refractive_index": 2.07, "principal_refractive_indices": [2.012, 2.085, 2.108], "birefringence": 0.096, "reflectance_below_the_gap": 0.121, "electronic_polarisability_Å3_per_formula_unit": 54.7, "static_permittivity_tensor": [[10.3, 0, 0], [0, 8.12, 0], [0, 0, 9.25]], "electronic_permittivity_tensor": [[4.35, 0, 0], [0, 4.05, 0], [0, 0, 4.45]], "born_charges_e": [{"site": "Rb1", "mean": 1.36, "tensor": [[1.17, 0, 0], [0, 1.67, 0], [0, 0, 1.25]]}, {"site": "Rb2", "mean": 1.2, "tensor": [[1.3, 0, 0], [0, 1.09, 0], [0, 0, 1.23]]}, {"site": "Rb3", "mean": 1.15, "tensor": [[1.1, 0, 0], [0, 1.12, -0.14], [0, -0.08, 1.23]]}, {"site": "Au1", "mean": -0.06, "tensor": [[-1.16, 0, 0], [0, 2.21, 0], [0, 0, -1.23]]}, {"site": "Au2", "mean": -1.03, "tensor": [[-1.05, 0, 0], [0, -1.12, 0], [0, 0, -0.91]]}, {"site": "Au3", "mean": -1.09, "tensor": [[-1.05, 0, 0], [0, -1.17, 0], [0, 0, -1.05]]}, {"site": "O", "mean": -2.04, "tensor": [[-1.4, 0, 0], [0, -2.98, 0], [0, 0, -1.74]]}], "infrared_active_frequencies_cm-1": [16, 22, 36, 37, 43, 44, 50, 51, 60, 64, 64, 77, 86, 87, 100, 110, 134, 263, 289, 524], "permittivity_that_each_adds": [0.65, 0.21, 0.1, 0.06, 0.28, 0.35, 0.15, 0.06, 0.03, 0.54, 0.98, 0.61, 0.14, 0.01, 0.16, 0.05, 0.1, 0.13, 0.18, 0.15], "other_optical_frequencies_cm-1": [14, 28, 29, 31, 37, 41, 52, 54, 58, 59, 70, 71, 79, 84, 87, 106, 195, 231, 576], "highest_polar_longitudinal_frequency_cm-1": 553}, "ground_state": {"method": "r²SCAN", "program": "dft", "energy_above_hull_meV_per_atom": 4, "magnetic_order": "none"}, "notes_on_the_results": {"notes": ["The least direct gap is only 0.89 eV in r²SCAN, whose gaps are usually too narrow, so the electronic permittivity and the figures that grow with it may be too large. In our tests r²SCAN's ε∞ was 7% above measurement in GaAs, but 29% in Cu₂O, whose band edge has d states.", "Of the 4.93 that the ions add to the mean permittivity, 0.98 comes from the vibration at 64 cm⁻¹ (kinetic energy 66% Rb and 34% Au), 0.65 from that at 16 cm⁻¹ (88% Au and 12% Rb) and 0.61 from that at 77 cm⁻¹ (63% Rb and 33% Au). The polar vibrations' mean frequency, weighted by what each adds and taken over inverse squares, is 35 cm⁻¹.", "The lowest optical vibration's kinetic energy is 92% Au, and the highest one's 100% O.", "The lowest frequency is too near zero to tell whether the crystal would distort, since for such a vibration a real one under 20 cm⁻¹ can't be told from an imaginary one.", "The structure's symmetry forbids piezoelectricity."]}, "run_times": {"this_property": ["r²SCAN DFPT Γ-point phonons, permittivity and Born charges with their ground state (14 atoms, 48 k-points, further k-points of its own for the field's response): 1.8 min on 16 vCPUs (Intel Xeon).", "r²SCAN DFPT Γ-point phonons with their ground state (14 atoms, 243 k-points): 2.5 min on 16 vCPUs (Intel Xeon).", "Together these used 69 vCPU-minutes."]}}